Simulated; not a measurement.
{"formula": "Ca2MgCu3As4", "space_group": "P-4m2", "property": "electric field gradients and quadrupole couplings", "method": {"name": "r²SCAN", "program": "dft", "known_error": "In our tests on 74 crystals, 83 quadrupole couplings of various elements lay typically 10% from the measured ones, and within 25% four times in five, though small ones can be far off."}, "notes": ["The gradients are for atoms at rest. Vzz is the tensor's principal value of largest size. A coupling is the size of eQVzz/h, for the isotope's tabulated quadrupole moment Q (Stone, IAEA, INDC(NDS)-0833, 2021). A site's number counts its element's sites in the structure's order."], "caution": "Some of these results are doubtful; see the notes after them.", "structure": {"cell": {"a": 4.245, "c": 10.361}, "sites": [["Ca", "2g", 0, 0.5, 0.2674], ["Mg", "1a", 0, 0, 0], ["Cu", "1b", 0.5, 0.5, 0], ["Cu", "2g", 0, 0.5, 0.6236], ["As", "1c", 0.5, 0.5, 0.5], ["As", "1d", 0, 0, 0.5], ["As", "2g", 0, 0.5, 0.8539]], "relaxed_in": "r²SCAN", "starting_structure": "a calculated one from the Alexandria database"}, "values": {"sites": {"Ca": {"Vzz_1e21_V_per_m2": 0.71, "asymmetry": 0.04, "isotope": "43Ca", "quadrupole_coupling_size_MHz": 0.697, "highest_NQR_line_MHz": 0.149}, "Mg": {"Vzz_1e21_V_per_m2": -0.2, "asymmetry": 0.0, "isotope": "25Mg", "quadrupole_coupling_size_MHz": 0.968, "highest_NQR_line_MHz": 0.29}, "Cu1": {"Vzz_1e21_V_per_m2": -0.84, "asymmetry": 0.0, "Vzz_axis": "along c", "isotope": "63Cu", "quadrupole_coupling_size_MHz": 4.47, "highest_NQR_line_MHz": 2.23}, "Cu2": {"Vzz_1e21_V_per_m2": -2.31, "asymmetry": 0.13, "Vzz_axis": "along c (towards a neighbouring As)", "isotope": "63Cu", "quadrupole_coupling_size_MHz": 12.3, "highest_NQR_line_MHz": 6.17}, "As1": {"Vzz_1e21_V_per_m2": -17.6, "asymmetry": 0.0, "isotope": "75As", "quadrupole_coupling_size_MHz": 133, "highest_NQR_line_MHz": 66.3}, "As2": {"Vzz_1e21_V_per_m2": -18.0, "asymmetry": 0.0, "isotope": "75As", "quadrupole_coupling_size_MHz": 135, "highest_NQR_line_MHz": 67.7}, "As3": {"Vzz_1e21_V_per_m2": -5.9, "asymmetry": 0.33, "isotope": "75As", "quadrupole_coupling_size_MHz": 44.3, "highest_NQR_line_MHz": 22.6}}}, "ground_state": {"method": "r²SCAN", "program": "dft", "energy_above_hull_meV_per_atom": 58, "magnetic_order": "none"}, "notes_on_the_results": {"notes": ["By Löwdin's projections, Cu1's d orbitals hold 9.82 electrons, and dxy + dx²−y² − (dxz + dyz)/2 − dz² is 0.00, with z along the axis of Vzz; Cu2's d orbitals hold 9.72 electrons, and dxy + dx²−y² − (dxz + dyz)/2 − dz² is −0.01, with z along the axis of Vzz. These counts move charge from anions to cations, so they compare only between sites with like neighbours, and to about 0.03 electron. A positive imbalance makes Vzz more positive, but uneven p orbitals, which aren't counted, often outweigh it.", "At Ca, Mg, As1, As2 and As3, a coarser mesh of k-points may change the gradient by up to a quarter, or by 0.04 × 10²¹ V/m² where it is small."]}, "run_times": {"this_property": ["r²SCAN single point with electric field gradients (10 atoms, 2,250 k-points): 33 s on 16 vCPUs (AMD EPYC).", "r²SCAN single point with electric field gradients (10 atoms, 968 k-points): 50 s on 4 vCPUs (AMD EPYC).", "r²SCAN single point (10 atoms, 486 k-points): 44 s on 4 vCPUs (AMD EPYC).", "Together these used 15 vCPU-minutes."]}}